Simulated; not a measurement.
{"formula": "RbAcPdO3", "space_group": "C2/m", "property": "Bader charges", "method": {"name": "r²SCAN, with Bader's analysis of the density", "program": "our DFT code", "known_error": "In our tests on over 100 crystals, our DFT code's and VASP's mean charges of an element differed by 0.01 e in the median, and by about 0.3 e at most, in perchlorates, where our DFT code's match a calculation with all the electrons."}, "notes": ["Sites are numbered by element in the order of the structure's list, and are given only where an element's atoms differ by 0.05 e or more.", "A Bader charge is not an oxidation state: in a salt it's usually smaller, and in an alloy it also counts how the atoms share the space.", "Our own script averages the atoms' charges, and gives any maximum of the density on a bond between two like atoms of a non-metal or metalloid to those atoms.", "The values leave out spin–orbit coupling."], "caution": "The crystal's structure or ground state is in some doubt; see the notes after the results.", "structure": {"cell": {"a": 13.871, "b": 4.051, "c": 7.907, "beta": 106.02}, "sites": [["Rb", "4i", 0.1381, 0, 0.0633], ["Pd", "4i", 0.4927, 0, 0.72], ["Ac", "4i", 0.1503, 0, 0.5848], ["O", "4i", 0.0072, 0, 0.3092], ["O", "4i", 0.3371, 0, 0.6315], ["O", "4i", 0.3538, 0, 0.2171]], "relaxed_in": "r²SCAN", "starting_structure": "a calculated one from the Alexandria database"}, "values": {"mean_charges_e": {"Rb": 0.82, "Pd": 0.73, "Ac": 2.22, "O": -1.26}, "charges_of_unlike_sites_e": {"O1": -1.18, "O2": -1.31, "O3": -1.28}, "mean_basin_volumes_Å3": {"Rb": 24.9, "Pd": 17.8, "Ac": 21.4, "O": 14.2}}, "ground_state": {"method": "r²SCAN", "program": "our DFT code", "energy_above_hull_meV_per_atom": 0, "magnetic_order": "none"}, "notes_on_the_results": {"notes": ["The remaining notes are on the crystal's structure and ground state.", "In our tests on compounds of Rh, Ir, Pd, Pt or Au with oxygen or a halogen, so narrow a gap in r²SCAN was typically 45 to 65% narrower than HSE06's, which may itself be too wide."]}, "run_times": {"this_property": ["Our DFT code, r²SCAN single point with Bader charges (12 atoms, 200 k-points): 72 s on 4 vCPUs (Intel Xeon)."]}}